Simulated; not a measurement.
{"formula": "WOBr4", "space_group": "I4", "property": "point defect", "of": {"defect": "N on O's site"}, "method": {"name": "HSE06 supercell at one k-point, with the atoms held where r²SCAN+rVV10 left them after a search in PBEsol, and corrected for its size", "program": "VASP 6.6.1, with our DFT code for the band gap and the permittivities, and pydefect 0.10.1 for the correction", "known_error": "Only two deep acceptors' levels were checked, which were 0.06 and 0.13 eV deeper than measured; it binds localised holes less deeply than our study in r²SCAN, by up to 2 eV in the widest gaps."}, "notes": ["Charges from +1 to −1 were calculated, in a supercell of 48 atoms whose images lie 11.9 Å apart. There, at one mean-value k-point, away from Γ, VASP relaxed six defect structures with PBEsol, and then, with r²SCAN+rVV10, the best at each charge that the defect held. A relaxation stops, often at its first step in the second functional, once it is predicted to gain under 4 meV more in the first or 8 meV in the second, and that gain is counted. One that runs out of steps may have up to 50 meV left. The size correction (after Kumagai and Oba) uses a static permittivity of 8.2 to 9.4 by axis.", "Only the nearest neighbours are listed, so longer bonds may be left out.", "The remaining notes are on the crystal's structure and ground state.", "The gap of a halide in r²SCAN+rVV10 is typically 25 to 35% too narrow, by our tests.", "With spin–orbit coupling a gap in r²SCAN+rVV10 is usually too narrow, so it needn't be nearer the real one than the gap without."], "structure": {"cell": {"a": 9.03, "c": 3.85}, "sites": [["W", "2a", 0, 0, 0], ["O", "2a", 0, 0, 0.4557], ["Br", "8c", 0.0715, 0.7388, 0.9377]], "relaxed_in": "r²SCAN+rVV10", "starting_structure": "a calculated one from the Materials Project"}, "values": {"host_band_gap_eV": 1.8, "stable_charges": [0, -1], "further_charges_may_be_stable": true, "transition_levels": [{"charges": "0/-1", "above_valence_band_eV": 0.71, "below_conduction_band_eV": 1.09}]}, "ground_state": {"method": "r²SCAN+rVV10", "program": "our DFT code", "energy_above_hull_meV_per_atom": 0, "magnetic_order": "none"}, "notes_on_the_results": {"notes": ["VASP then ran HSE06 on three of the defect's structures and on the perfect cell, with the atoms held. Those are the states that were stable in r²SCAN or might become so, and the hybrid hasn't tested any other charge. The valence-band top is the perfect cell's highest level, moved by r²SCAN's step from its k-point to the true top, and the gap of 1.8 eV is HSE06's by our DFT code. These values leave out spin–orbit coupling, which narrows the ground state's gap by 0.21 eV.", "As the Fermi level rises through the gap, the defect's charge goes from 0 to −1. (0/−1) lies 0.71 eV above the valence-band top and 1.09 eV below the conduction-band bottom. No positive state was found to be stable in the gap (but no starting structure put a second hole into the first one's distortion).", "Counting from the valence-band top, the study from r²SCAN+rVV10's energies, in the same gap, has (0/−1) at 0.80 eV. That study's energy at a charge of 0 isn't plain r²SCAN's, whose self-interaction tends to spread a carrier. The trapped hole's energy is taken from its orbital, as calculated in the same structure without that carrier.", "At a charge of −1, it has 2 W at 1.74 to 1.99 Å, where O had 2 W at 1.75 to 2.10 Å. At a charge of 0, with one unpaired electron and 84% of the atoms' spin on two Br, it has 2 W at 1.72 to 2.05 Å, where O had 2 W at 1.75 to 2.10 Å.", "With self-interaction taken out, the study in r²SCAN traps a hole 0.80 eV from the valence-band top, at a charge of 0. Methods can differ by half an eV or more on such a carrier, even on one structure."]}, "run_times": {"this_property": ["Our DFT code, r²SCAN single point, 2 runs (6 atoms): 5 s (81 k-points) and 14 s (320 k-points) on 4 vCPUs (AMD EPYC).", "Our DFT code, r²SCAN single point with band energies, 2 runs (6 atoms, 81 k-points): 7 s (bands at 18 k-points) and 14 s (bands at 79 k-points) on 4 vCPUs (AMD EPYC).", "Our DFT code, HSE06 single point with band energies (6 atoms, 162 k-points, bands at 1 k-point): 37 s on 16 vCPUs (AMD EPYC).", "Our DFT code, r²SCAN single point with band energies (6 atoms, 192 k-points, bands at 4 k-points): 12 s on 4 vCPUs (Intel Xeon).", "Our DFT code, r²SCAN DFPT Γ-point phonons, permittivity and Born charges with their ground state (6 atoms, 160 k-points, further k-points of its own for the field's response): 20 s on 16 vCPUs (Intel Xeon).", "pydefect, finite-size charge corrections, 14 runs: 2 to 3 s each on 4 vCPUs, summing to 30 s.", "Its runs, timed or not, include those on the perfect crystal, and the semilocal search for the defect's structures."]}}